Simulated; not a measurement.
{"step": "BH2F* → BH2* + F*", "face": "Rh(111)", "about": "Part of a network of reactions for the thermal atomic layer deposition of Rh on itself. The slab was cut from the crystal at rev-vdW-DF2's lattice (a = 3.811 Å), and is 6.6 Å thick, with its lowest 50% of atoms held. In rev-vdW-DF2's tests of this slab with Cl, CO and an adatom, a finer k-mesh than the energies' moved an energy of adsorption by up to 0.01 eV (0.6%), a wider cell (where the site was the same) by 0.04 eV (2.1%), and more held layers by 0.06 eV (3.0%), where the percentages are of those energies' mean size. The clean slab has no moment in rev-vdW-DF2, but r²SCAN+rVV10 has a magnetic state that is 3 meV an atom lower, which isn't used.", "method": "Plane-wave PAW DFT in our DFT code. rev-vdW-DF2 made the structures and vibrations, from starts that learned potentials proposed, and r²SCAN+rVV10, optB88-vdW and RPBE are single points on those structures. optB88-vdW is close kin to rev-vdW-DF2, so their agreement shows little, and RPBE has no dispersion, so it binds large fragments too weakly. A star marks what is adsorbed. Each fragment is alone in its cell on a clean face, where a film that grows is crowded and rough. Energies are electronic, with no zero-point energy unless they say so. The slab is Rh64, with its lowest 32 atoms held, in a cell of 1.01 nm² by 25 Å, with a dipole correction. Its k-mesh is 2×2 shifted for structures and 3×3 shifted for energies, which are extrapolated from a Gaussian smearing of 0.2 eV. Each energy had a search for lower electronic states. rev-vdW-DF2's also tested for a magnet, and the other methods have spin only where it found one. Wavenumbers are with the slab held still, so by the reduced mass the stretch of a bond to one of its atoms is too low, by up to about half where that atom is much the lighter. Reactants and products are each at their lowest found, and apart, from runs that aren't among those timed here. Free molecules and solids were relaxed in rev-vdW-DF2 too, in cells and meshes of their own, and each method has one cutoff for them and the slab. Atoms count as bonded within 1.22 times the sum of their covalent radii plus 0.1 Å, and hollows of different stacking aren't told apart.", "search": "The learned potential PET-MAD began 36 scans and 80 guesses with the bonds half made, and refined the lowest. Another learned potential climbed from 32 copies of the lowest tops. DFT tried 4 of the lowest paths, and a lower one may exist. Moves between sites and conformers are taken to be faster than the step. One calculator jumped between all these structures, which is the likely cause of any warning on its trajectory's energy.", "known_errors": ["Against 15 barriers of small molecules on Ru, Rh, Ir and NiAl, derived from measurements (three are those of functionals that match molecular beams, one of them RPBE), the mean absolute error was 0.41 eV (46% of the mean size) in rev-vdW-DF2, 0.50 (55%) in r²SCAN+rVV10, 0.35 (39%) in optB88-vdW and 0.16 (18%) in RPBE. On average rev-vdW-DF2 put the 7 from the gas 0.56 eV (77%) too low, the 5 splittings on the surface 0.29 eV (31%) too low and the 3 recombinations 0.28 eV (22%) too high. In rev-vdW-DF2, 29 differences between them of over 0.2 eV (0.87 on average) were 58% off, and 86% had the right sign. So rev-vdW-DF2 missed our pass mark (0.2 eV and 25%, with differences under 50% off and 85% right in sign). RPBE met it. Trends between faces are barely tested. No measured case had a halogen, a precursor or a large ligand, or was on Mo or a silicide.", "A random 162 steps were searched again on PET-MAD alone, about three times as hard and from another seed. In rev-vdW-DF2 its top was over 0.1 eV lower (about 14% of a typical barrier) in 24, and that much higher in 11. Only 10 of the lower ones were converged saddles that lead to the products, and those were at most 0.5 eV lower.", "As a test of the program alone, VASP made r²SCAN+rVV10 single points on the same structures for 1099 steps of smaller fragments without spin. Its barriers differed from our DFT code's by a mean 0.004 eV (0.6% of their mean size), and by at most 0.03."], "outcome": "On the lowest proposed path DFT couldn't converge this step's saddle, so the barrier is only an estimate, which may be too high or too low. The top is no stationary point: DFT relaxed it with its reacting coordinates held where PET-MAD's path was highest, and with springs on any other bond within the adsorbate that was about to part. Its distances from the slab were held too, as a first relaxation slid away from that point or was otherwise unsound. ", "reaction_energy_eV": {"rev-vdW-DF2": -0.65, "r²SCAN+rVV10": -1.05, "optB88-vdW": -0.47, "RPBE": -0.09, "range": "0.96 eV, 170% of their mean size (0.58 eV without RPBE)", "signs": "agree"}, "in_rev-vdW-DF2": {"apart": {"BH2F*": "no bond to the slab", "BH2*": "B to 3 Rh; H to 1 Rh", "F*": "F to 3 Rh"}, "at_the_top": {"bonds_to_the_slab_Å": "none, and the nearest contact is 3.43 Å", "own_bonds_Å": {"B1–H2": 1.2, "B1–H3": 1.2, "B1–F4": 1.33}, "bader_charge_e": -0.02, "bader_charges_e": {"B1": 2.0, "H2": -0.59, "H3": -0.59, "F4": -0.84}, "work_function_eV": {"clean": 5.43, "with_it": 5.16}, "largest_move_of_a_slab_atom_Å": 0.0, "wavenumbers_cm-1": "64i 48i 42i 18 32 53 987 1043 1142 1306 2514 2616", "structure_Å": "B1 0.00 0.00 4.31; H2 -0.27 -1.07 4.79; H3 0.74 0.81 4.80; F4 -0.57 0.31 3.15"}}, "notes": ["No barrier was sought between the gas and its adsorbed state."], "run_times": ["a search for a fragment's poses with the learned potential PET-MAD (68 atoms): 288 s on 16 vCPUs (Intel Xeon).", "a search for a step's saddles with the learned potential PET-MAD (68 atoms): 3,769 s on 16 vCPUs (Intel Xeon).", "rev-vdW-DF2 search for a saddle and its ends in our DFT code, with the learned potential PET-MAD choosing the steps (68 atoms): 5,522 s on 16 vCPUs (Intel Xeon).", "rev-vdW-DF2 relaxation of a slab in our DFT code (64 atoms): 27 s on 16 vCPUs (AMD EPYC).", "rev-vdW-DF2 single point on a slab in our DFT code, with a search for lower electronic states, 3 runs (64 to 68 atoms): 18 to 329 s each on 16 vCPUs (AMD EPYC).", "r²SCAN+rVV10 single point on a slab in our DFT code, with a search for lower electronic states, 2 runs (64 to 68 atoms): 101 to 540 s each on 16 vCPUs (AMD EPYC, Intel Xeon).", "optB88-vdW single point on a slab in our DFT code, with a search for lower electronic states, 2 runs (64 to 68 atoms): 40 to 49 s each on 16 vCPUs (AMD EPYC).", "RPBE single point on a slab in our DFT code, with a search for lower electronic states, 2 runs (64 to 68 atoms): 29 to 53 s each on 16 vCPUs (AMD EPYC).", "searches for saddles and their ends with a learned potential, and not DFT (68 atoms): 41 s on one shared H100.", "rev-vdW-DF2 relaxation of a held top in our DFT code, with the learned potential PET-MAD choosing the steps (68 atoms): 48 s on 16 vCPUs (AMD EPYC).", "rev-vdW-DF2 force constants of an adsorbate by finite differences in our DFT code (68 atoms): 796 s on 16 vCPUs (Intel Xeon)."]}